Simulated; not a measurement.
{"formula": "Hf3N4", "space_group": "Pnma", "property": "band gap", "method": {"name": "HSE06, without phonons or spin–orbit coupling, but for the values that name the coupling", "program": "dft", "known_error": "In our tests on 150 semiconductors to which it gave 1 to 4 eV, HSE06 missed the measured gap by 0.3 eV on average, and was up to about 1 eV too narrow in ionic ones."}, "notes": ["The change that spin–orbit coupling makes to the gap is from HSE06 made self-consistent with it."], "values": {"band_gap_eV": 1.93, "gap_type": "direct", "valence_top_at": "Γ", "conduction_bottom_at": "Γ", "least_direct_gap_eV": 1.93, "band_gap_with_spin_orbit_eV": 1.92, "least_direct_gap_with_spin_orbit_eV": 1.92}, "measured": ["Measured on Hf3N4 (I-43d): band gap 1.8 eV (at an unstated temperature, by x-ray absorption and emission).", "Measured on Hf3N4 (cubic (c-Hf3N4), I-43d): band gap 1.8 eV.", "Measured on Hf3N4 (cubic Th3P4 type, I-43d): band gap 1.8 eV (nearly direct; spectroscopy combined with theory, soft X-ray spectroscopy)."], "structure": {"cell": {"a": 9.796, "b": 3.235, "c": 10.687}, "sites": [["Hf", "4c", 0.0696, 0.25, 0.125], ["Hf", "4c", 0.1061, 0.25, 0.5933], ["Hf", "4c", 0.2271, 0.25, 0.854], ["N", "4c", 0.0088, 0.25, 0.7754], ["N", "4c", 0.2611, 0.25, 0.2152], ["N", "4c", 0.3586, 0.25, 0.4824], ["N", "4c", 0.3966, 0.25, 0.9705]], "relaxed_in": "r²SCAN", "starting_structure": "a calculated one from the Open Quantum Materials Database"}, "ground_state": {"method": "r²SCAN", "program": "dft", "energy_above_hull_meV_per_atom": 0, "band_gap_eV": 1.37, "band_gap_with_spin_orbit_eV": 1.37, "magnetic_order": "none"}, "run_times": {"this_property": ["HSE06 single point, 2 runs (28 atoms): 43 s (12 k-points) and 2.0 min (48 k-points) on 16 vCPUs (Intel Xeon).", "HSE06+SOC single point (28 atoms, 12 k-points): 5.5 min on 32 vCPUs (Intel Xeon).", "Together these used 3.7 vCPU-hours."]}}